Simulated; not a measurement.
{"formula": "Ti4PtBi2", "space_group": "I4/mcm", "property": "orbital make-up of the electronic states", "method": {"name": "r²SCAN, with Löwdin's projections of the states", "program": "our DFT code", "known_error": "In our tests on 61 crystals, our DFT code and VASP agreed within 0.05 eV on a centre and 1 point on a share nine times in ten, but another choice of orbitals often changes a share by 10 to 60% of itself, and typically moves a centre by 0.1 eV, or by 0.3 for an early metal's d and 0.7 for a metal's p."}, "notes": ["Our DFT code projects the states on free atoms' orbitals, made orthogonal by Löwdin's method, and our own script averages over energy, so counts and shares are approximate.", "A shell's centre is the mean energy of the middle 80% of its filled states, over all its element's atoms, and its marks are the means around their 10% and 90% points. Its count includes its share of the bonds, so a formally empty shell has one too.", "Energies are from the Fermi level, and states are counted down to −12 eV, or −17 for Ti 3d, Bi 6s and Bi 6p. A shell may have gaps between its marks, so its centre is a mean and needn't be a level. Weight in a distant band can pull a mark far out, and the centre too.", "Densities of states are of both spins, and are converged to about 5%, except beside narrow peaks and in dips. Those at the Fermi level are averaged over about 0.1 eV, so beside a steep edge they take in its tail.", "The rest of the states lies in shells that aren't named, such as most elements' outer s, or in no orbital, as between the atoms. Most metals' empty p shells aren't projected on, so their neighbours' counts and shares take in part of that weight.", "These states are calculated without spin–orbit coupling, which would split Bi 6p and Pt 5d.", "The remaining notes are on the crystal's structure and ground state.", "r²SCAN can give a metal moments that are too large, or that the real one lacks, and can choose the wrong order."], "caution": "The crystal's structure or ground state is in some doubt; see the notes after the results.", "structure": {"cell": {"a": 10.576, "c": 5.167}, "sites": [["Ti", "16k", 0.0856, 0.2063, 0], ["Pt", "4a", 0, 0, 0.25], ["Bi", "8h", 0.1413, 0.6413, 0]], "relaxed_in": "r²SCAN", "starting_structure": "a calculated one, made by putting other elements into a structure from the Materials Project or the Crystallography Open Database and relaxing it with the learned potential PET-OMat"}, "values": {"filled_shells": {"Ti 3d": {"electrons_per_atom": 2.9, "centre_eV": -1.73, "lower_mark_eV": -4.7, "upper_mark_eV": -0.3}, "Pt 5d": {"electrons_per_atom": 8.8, "centre_eV": -4.54, "lower_mark_eV": -6.0, "upper_mark_eV": -2.5}, "Bi 6s": {"electrons_per_atom": 1.7, "centre_eV": -11.44, "lower_mark_eV": -12.1, "upper_mark_eV": -8.5}, "Bi 6p": {"electrons_per_atom": 3.8, "centre_eV": -3.08, "lower_mark_eV": -5.0, "upper_mark_eV": -1.2}}, "states_at_the_fermi_level_per_eV_per_atom": 0.54, "mean_states_per_eV_per_atom_in_ranges_from_the_fermi_level": {"−1.5 to 0 eV": 0.85, "−0.3 to 0 eV": 0.59, "0 to 0.3 eV": 0.66, "0 to 1.5 eV": 1.22}, "shares_at_the_fermi_level_percent": {"Ti 3d": 83, "Pt 5d": 6, "Bi 6p": 5, "the rest": 6}, "states_at_the_fermi_level_per_eV_per_atom_of_its_element": {"Ti 3d": 0.79, "Pt 5d": 0.23, "Bi 6s": 0.006, "Bi 6p": 0.088}}, "ground_state": {"method": "r²SCAN", "program": "our DFT code", "energy_above_hull_meV_per_atom": 7, "magnetic_order": "ferromagnetic", "kind_of_order_is_decided_in_this_method": false}, "notes_on_the_results": {"notes": ["Within 1.5 eV of the Fermi level the density of states, per eV and atom and averaged over about 0.1 eV, is highest (1.76) at +1.15 eV. Within 1.5 eV of the Fermi level it is lowest (0.54) at the Fermi level.", "The remaining notes are on the crystal's structure and ground state.", "The magnetic order is undecided, since the lowest states are too close to rank with confidence."]}, "run_times": {"this_property": ["Our DFT code, r²SCAN single point with density of states (14 atoms, 8×8×8 k-mesh, 14×14×14 k-mesh for the density of states, spin-polarised): 9.0 min on 16 vCPUs (AMD EPYC).", "Our DFT code, r²SCAN single point with density of states (14 atoms, 12×12×12 k-mesh, 14×14×14 k-mesh for the density of states, spin-polarised): 9.2 min on 32 vCPUs (AMD EPYC).", "Together these used 7.3 vCPU-hours."]}}